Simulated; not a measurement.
{"formula": "Sr2CaP2", "space_group": "Ibam", "property": "Bader charges", "method": {"name": "r²SCAN+rVV10, with Bader's analysis of the density", "program": "our DFT code", "known_error": "In our tests on over 100 crystals, our DFT code's and VASP's mean charges of an element differed by 0.01 e in the median, and by about 0.3 e at most, in perchlorates, where our DFT code's match a calculation with all the electrons."}, "notes": ["A Bader charge is not an oxidation state: in a salt it's usually smaller, and in an alloy it also counts how the atoms share the space.", "Our own script averages the atoms' charges, and gives any maximum of the density on a bond between two like atoms of a non-metal or metalloid to those atoms.", "The remaining notes are on the crystal's structure and ground state.", "The gap in r²SCAN+rVV10 is typically 20 to 30% too narrow, by our tests."], "structure": {"cell": {"a": 7.665, "b": 11.888, "c": 6.544}, "sites": [["Sr", "8j", 0.1401, 0.3535, 0], ["Ca", "4a", 0, 0, 0.25], ["P", "8j", 0.2471, 0.1105, 0]], "relaxed_in": "r²SCAN+rVV10", "starting_structure": "a calculated one from the Alexandria database"}, "values": {"mean_charges_e": {"Sr": 1.42, "Ca": 1.33, "P": -2.09}, "mean_basin_volumes_Å3": {"Sr": 21.9, "Ca": 15.1, "P": 45.1}}, "ground_state": {"method": "r²SCAN+rVV10", "program": "our DFT code", "energy_above_hull_meV_per_atom": 49, "magnetic_order": "none"}, "run_times": {"this_property": ["Our DFT code, r²SCAN+rVV10 single point with Bader charges (10 atoms, 144 k-points): 21 s on 4 vCPUs (AMD EPYC)."]}}